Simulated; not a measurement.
{"formula": "ZnIn2SnP4", "space_group": "I-42m", "property": "vacancy", "of": {"defect": "Sn vacancy", "ends_as": "P on Sn's site beside a vacancy of P", "charge": 0}, "method": {"name": "r²SCAN supercell, relaxed in a fixed cell", "program": "dft", "known_error": "In 25 pure metals the vacancy's energy was 0.3 eV from the measured one on average and up to 1.1 eV off, and five vacancies other than O's in compounds with a gap were 0.2 to 1.1 eV too low; no alloy or metallic compound was checked, and of magnetic compounds only two oxides, whose O vacancies were 0.3 and 0.9 eV too high."}, "notes": ["It is in a supercell of 64 atoms that repeats every 11.6 Å.", "In the compound the chemical potential of Sn is at most its element's, and wherever it is lower, the vacancy costs less by as much.", "Only the neutral defect was calculated, though in a crystal with a gap a charged one may cost less.", "The values leave out spin–orbit coupling."], "caution": "Some of these results are doubtful; see the notes after them.", "structure": {"cell": {"a": 5.775, "c": 11.587}, "sites": [["Zn", "2a", 0, 0, 0], ["In", "4d", 0, 0.5, 0.25], ["Sn", "2b", 0, 0, 0.5], ["P", "8i", 0.2401, 0.2401, 0.1189]], "relaxed_in": "r²SCAN", "starting_structure": "a calculated one, made by putting other elements into a structure from the Materials Project or the Crystallography Open Database and relaxing it with the learned potential PET-OMat"}, "values": {"formation_energy_with_its_atom_put_in_its_element_eV": 2.46, "element_as": "grey Sn (space group Fd-3m)", "change_of_net_moment_muB": 0.0}, "ground_state": {"method": "r²SCAN", "program": "dft", "energy_above_hull_meV_per_atom": 8, "magnetic_order": "none"}, "notes_on_the_results": {"notes": ["With no atom moved, it would take 5.39 eV in a run without spin, and perhaps far less with spin.", "Relaxing moves the nearest atoms: 4 P by 0.24 to 2.49 Å inwards. One P atom moves into the empty site and leaves its own, so the defect is an antisite beside a vacancy of P. The distances that shorten by 0.4 Å or more, to under 3.6 Å, are 1 P–P from 4.25 to 2.26 Å, 2 P–P from 4.07 to 2.27 Å and 1 In–In from 4.08 to 3.05 Å.", "The crystal's gap in r²SCAN is 1.08 eV, and the vacancy leaves no level deep in it, and no free electrons or holes.", "A learned potential (PET-OMat) gave DFT its first guess. It also pushed the atoms around this vacancy to look for other minima, and the lowest that it reached in that way led DFT to the form that counts. Such a search can miss a still lower one. Five further starting structures for DFT had a new bond or two between the vacancy's anions, or one anion moved into the empty site. Those gave no clearly lower form. Also relaxed: the same site from a starting structure with bonded anions, 2.16 eV higher (its largest move is P's 0.99 Å and its shortest new contact is P–P at 2.28 Å); the same site from a starting structure with bonded anions, 2.20 eV higher (its largest move is P's 0.98 Å and its shortest new contact is P–P at 2.28 Å); the same site from the undistorted crystal, 2.51 eV higher (its largest move is P's 0.11 Å).", "The remaining notes are on the crystal's structure and ground state.", "At its size, the gap in r²SCAN is typically 20 to 40% too narrow, by our tests, and can be under half the real one."]}, "run_times": {"this_property": ["The learned potential PET-OMat, relaxations of a supercell with a vacancy (63 atoms, 1 defect position): 27 s on 16 vCPUs (Intel Xeon).", "r²SCAN relaxation in a fixed cell, 13 runs (9 k-points): from 21 s (63 atoms, 5 steps) to 73 s (63 atoms, spin-polarised, 5 steps) on 16 vCPUs (AMD EPYC), summing to 11 min.", "r²SCAN single point, 24 runs (63 atoms): from 21 s (9 k-points) to 2.2 min (9 k-points, spin-polarised) on 16 vCPUs (AMD EPYC), summing to 19 min.", "r²SCAN single point, 2 runs (8 atoms): 6 s (72 k-points) and 9 s (128 k-points) on 4 vCPUs (AMD EPYC).", "Together these used 8.2 vCPU-hours.", "Its runs, timed or not, include those on the perfect crystal, but not any shared ones behind its element's energy."]}}